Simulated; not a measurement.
{"formula": "K3VO(CO3)(O2)2", "space_group": "Cm", "property": "spin–orbit splittings at the band edges", "method": {"name": "r²SCAN with spin–orbit coupling", "program": "dft", "known_error": "In our tests on 11 semiconductors with no atom heavier than tellurium, r²SCAN's split-off energies were typically 5% under the measured ones (in Carrier and Wei, arXiv:cond-mat/0403409), while its gaps are usually too narrow, and its spin splittings have had only one test against measurement (Sakano et al., arXiv:1205.3005)."}, "notes": ["The bands, and so the gap, were made self-consistent with spin–orbit coupling, with no atom moved.", "Coordinates of k are in the reciprocal axes of the conventional cell.", "The remaining notes are on the crystal's structure and ground state.", "In a chromate or an alkali metal's vanadate, the gap in r²SCAN can be too wide, as four were by 15 to 23% in our tests."], "structure": {"cell": {"a": 8.876, "b": 9.232, "c": 5.583, "beta": 122.79}, "sites": [["K", "2a", 0, 0, 0], ["K", "4b", 0.0341, 0.2831, 0.5446], ["V", "2a", 0.4019, 0, 0.9065], ["C", "2a", 0.7416, 0, 0.2595], ["O", "2a", 0.2971, 0, 0.5618], ["O", "2a", 0.6432, 0, 0.3637], ["O", "2a", 0.6518, 0, 0.9786], ["O", "2a", 0.9099, 0, 0.4076], ["O", "4b", 0.2888, 0.1395, -0.0028], ["O", "4b", 0.4258, 0.2073, 0.9705]], "relaxed_in": "r²SCAN", "starting_structure": "a measured one from the Crystallography Open Database"}, "values": {"r²SCAN_gap_without_the_coupling_eV": 2.7, "r²SCAN_gap_with_the_coupling_eV": 2.7, "valence_top_at": "near k = (0.06, 0.98, 0)", "conduction_bottom_at": "zone-boundary point k = (1, 0, −0.5)", "valence_spin_splitting_meV": 0, "valence_spin_splitting_coefficient_α_eV_Å": "under 0.05", "conduction_spin_splitting_meV": 0, "conduction_spin_splitting_coefficient_α_eV_Å": "under 0.05"}, "ground_state": {"method": "r²SCAN", "program": "dft", "energy_above_hull_meV_per_atom": 56, "magnetic_order": "none"}, "notes_on_the_results": {"notes": ["Without the coupling, neither edge is a threefold level that lies clear of the other bands, so no split-off energy is given.", "Spins at the valence edge: the band's two branches lie within 1 meV of each other. Near the zone-boundary point k = (0, 1, 0) they have no splitting that is linear in k, or one with a coefficient under 0.05 eV Å.", "Spins at the conduction edge: the band's two branches lie within 1 meV of each other. Near the zone-boundary point k = (1, 0, −0.5) they have no splitting that is linear in k, or one with a coefficient under 0.05 eV Å. The fit gives about 0.006, which is too small to be resolved here."]}, "run_times": {"this_property": ["r²SCAN+SOC single point with band energies (13 atoms, 48 k-points, with a search for the band edges over many further k-points): 31 s on 16 vCPUs (AMD EPYC)."]}}